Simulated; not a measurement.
{"formula": "MnNi", "space_group": "Pm-3m", "property": "relaxed structure and ground state", "method": {"name": "HSEsol", "program": "dft", "in_general": "The crystal is relaxed with density functional theory in a plane-wave PAW code, using HSEsol, a hybrid of PBEsol with a quarter of exact exchange at short range, with spin. DFT starts from a learned potential's guess (PET-MAD or PET-OMat) where that lies near the starting structure, and from the starting structure too where the guess goes far. A few collinear magnetic orders are tried wherever a moment survives, and the relaxation keeps the starting symmetry unless such an order lowers it. All this is at 0 K, for perfectly ordered crystals, without zero-point energy, spin–orbit coupling, a Hubbard U or long-range dispersion forces. Here r²SCAN relaxes each crystal first and searches its magnetic orders. HSEsol then relaxes it again on a coarser k-mesh, and its energy is corrected to the usual mesh by the change that r²SCAN shows between the two. In HSE06, where we tested it, that leaves an error of about 2 meV per atom in an insulator, and up to 20 in a metal. Where both functionals give a crystal no moments and a gap of over 0.15 eV, and r²SCAN shows that the coarser mesh displaces its structure, that is corrected in the same way.", "caveats": ["Elemental Ni's magnetic order and energy are in doubt, since its d orbitals have several states. In our tests in HSE06, a ferromagnet of lower symmetry lay 0.05 eV per atom below the cubic one that was compared.", "In a magnetic alloy or element, HSEsol has several states of the d orbitals, and one of lower symmetry may lie below this one. In our tests in HSE06 one did in four of eight such metals, by 0.04 to 0.21 eV per atom. Opposed spins can themselves lower the symmetry and reach such a state, so the difference between the two orders may be off by as much.", "HSEsol keeps HSE06's screening length, which HSE06's authors chose partly by its agreement with 13 solids' measured band gaps."]}, "notes": ["In a magnetic alloy or element, HSEsol has several states of the d orbitals, and one of lower symmetry may lie below this one. In our tests in HSE06 one did in four of eight such metals, by 0.04 to 0.21 eV per atom. Opposed spins can themselves lower the symmetry and reach such a state, so the difference between the two orders may be off by as much.", "HSEsol began from r²SCAN's result, and ran on a coarser k-mesh. Its energy is corrected to the usual mesh by the change that r²SCAN shows between the two, which in a metal leaves it uncertain by 5 to 20 meV per atom.", "Elemental Ni's magnetic order and energy are in doubt, since its d orbitals have several states. In our tests in HSE06, a ferromagnet of lower symmetry lay 0.05 eV per atom below the cubic one that was compared."], "values": {"volume_Å3_per_atom": 12.49, "density_g_per_cm3": 7.56, "formation_energy_eV_per_atom": -0.438, "band_gap_eV": 0.0, "magnetic_order": "ferromagnetic", "net_spin_moment_μB_per_formula_unit": 5.0, "largest_atomic_spin_moment_μB": 3.95}, "structure": {"cell": {"a": 2.923}, "sites": [["Mn", "1a", 0, 0, 0], ["Ni", "1b", 0.5, 0.5, 0.5]], "relaxed_in": "HSEsol", "starting_structure": "a calculated one from the Open Quantum Materials Database", "before_relaxation": {"space_group": "P4/mmm", "cell": {"a": 2.703, "c": 3.289}, "sites": [["Mn", "1a", 0, 0, 0], ["Ni", "1d", 0.5, 0.5, 0.5]]}}, "notes_on_the_results": {"notes": ["Relaxed MnNi: space group Pm-3m, 2 atoms in the primitive cell, 12.49 Å³ per atom, 7.56 g/cm³", "The crystal began in space group P4/mmm with 2 atoms in the primitive cell, and ended within 0.03 Å of this higher symmetry.", "Neighbours: Mn has 8 Ni at 2.53 Å and 6 Mn at 2.92 Å. Ni has 8 Mn at 2.53 Å and 6 Ni at 2.92 Å.", "DFT ends in this structure both from the starting structure and from a learned potential's guess. Those two relaxations were in r²SCAN, from whose result HSEsol went on.", "Formation energy: −0.438 eV per atom, from antiferromagnetic δ-Mn (space group Im-3m, not its usual form) and ferromagnetic fcc Ni (space group Fm-3m).", "Magnetism: ferromagnetic, with a net moment of 5.00 μB per formula unit (μ₀M = 2.334 T). The moments within atomic spheres, whose radii are about 0.4 of each atom's shortest bond and so grow with it, are Mn 3.95, Ni 1.10 μB. r²SCAN searched the magnetic orders from 11 collinear starts, and its best with opposed spins was then relaxed in HSEsol too. In HSEsol that lies 150 meV per Mn or Ni atom above parallel spins, give or take 20 on these k-meshes. In r²SCAN itself, the best order with opposed spins lies 138 meV per Mn or Ni atom above parallel spins.", "r²SCAN had relaxed the crystal to 12.46 Å³ per atom.", "The first relaxation, in r²SCAN, raised the symmetry, so HSEsol was also started from the starting structure. That start ended within 20 meV per atom of the first, which is too near to rank them on these k-meshes. The first one's result is given.", "Band gap (HSEsol): none, so it is a metal."]}, "run_times": {"this_calculation": ["The learned potential PET-OMat, first guess at the structure, which DFT may not use (2 atoms): 12 s on 4 vCPUs (AMD EPYC).", "r²SCAN single point, 32 runs (spin-polarised): from 4 s (2 atoms, 320 k-points) to 20 s (8 atoms, 864 k-points) on 4 vCPUs (AMD EPYC), summing to 4.8 min.", "r²SCAN single point (8 atoms, 500 k-points, spin-polarised, light settings): 16 s on 16 vCPUs (Intel Xeon).", "r²SCAN relaxation, 3 runs (2 atoms, spin-polarised): from 6 s (1,296 k-points, 4 steps) to 20 s (3,564 k-points, 10 steps) on 4 vCPUs (AMD EPYC), summing to 37 s.", "r²SCAN relaxation, 7 runs (spin-polarised): from 10 s (4 atoms, 800 k-points, 5 steps) to 71 s (8 atoms, 507 k-points, 11 steps) on 16 vCPUs (Intel Xeon), summing to 2.9 min.", "r²SCAN single point, 2 runs (2 atoms, spin-polarised, light settings): 6 s (1,960 k-points) and 8 s (2,178 k-points) on 4 vCPUs (AMD EPYC).", "HSEsol single point, 8 runs (spin-polarised): from 85 s (2 atoms, 2,000 k-points) to 9.5 min (4 atoms, 1,000 k-points) on 16 vCPUs, summing to 33 min.", "HSEsol relaxation, 6 runs (spin-polarised): from 3.8 min (2 atoms, 2,000 k-points, 4 steps) to 46 min (4 atoms, 1,000 k-points, 10 steps) on 16 vCPUs (AMD EPYC), summing to 85 min.", "Together these used 33 vCPU-hours."]}}